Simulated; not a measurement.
{"series": "Ru adatoms on faces of Nb", "what_changes": "the face", "about": "These values are gathered from the members' own records, and the series may have further members that aren't given here. A pair of members is compared in the methods that have both. The methods disagree on it if two put it in opposite orders, each by more than any stated margin, and it's otherwise too close to tell if one is within that margin. Signs are counted likewise. A percentage is null where the mean size is within the margin. Agreement between methods doesn't show that they're right.", "quantities": [{"quantity": "barrier for hopping, in the easiest direction, in eV", "methods_and_checks": ["Plane-wave PAW in the DFT code. Sites and paths were searched on a learned potential that was corrected to each member's first method, and were converged in every semilocal one, while any hybrid's values are single points. A barrier for hopping is the highest saddle on the lowest route that was found from the adatom's lowest site to a copy of it, less that site's energy. On flat faces, mostly of metals, r²SCAN+rVV10's barriers have a median error of 26% against 87 measurements, which misses our mark of 20%."], "members": [{"member": "Nb(100)", "note": "Its own record lists a doubt.", "r²SCAN+rVV10": 1.442, "PBEsol": 1.449, "RPBE": 1.486}, {"member": "Nb(110)", "r²SCAN+rVV10": 0.491, "PBEsol": 0.514, "RPBE": 0.476}], "agreement": {"margin": 0.02, "all methods": {"on_each_member's_sign": {"agree": 2, "disagree": 0}, "on_each_pair's_order": {"agree": 1, "disagree": 0}}, "PBEsol against r²SCAN+rVV10": {"on_each_member's_sign": {"agree": 2, "disagree": 0}, "on_each_pair's_order": {"agree": 1, "disagree": 0}, "mean_difference": 0.015, "mean_absolute_difference_as_percent_of_the_mean_size": 1.6, "mean_absolute_difference_in_changes_between_members_as_percent_of_their_mean_size": 1.7}, "RPBE against r²SCAN+rVV10": {"on_each_member's_sign": {"agree": 2, "disagree": 0}, "on_each_pair's_order": {"agree": 1, "disagree": 0}, "mean_difference": 0.0145, "mean_absolute_difference_as_percent_of_the_mean_size": 3.1, "mean_absolute_difference_in_changes_between_members_as_percent_of_their_mean_size": 6.2}}}, {"quantity": "adsorption energy, in eV", "methods_and_checks": ["Plane-wave PAW in the DFT code. Sites and paths were searched on a learned potential that was corrected to each member's first method, and were converged in every semilocal one, while any hybrid's values are single points. An adsorption energy is from the clean slab and the free atom, and is negative where the atom binds. Against 26 measured adsorption energies of metal atoms, nearly all on metals, r²SCAN+rVV10's median error is 26% (0.53 eV; always guessing the measured median gives 15%), and it binds too strongly in 21. That misses our mark of 10%."], "members": [{"member": "Nb(100)", "note": "Its own record lists a doubt.", "r²SCAN+rVV10": -7.421, "PBEsol": -8.443, "RPBE": -6.886}, {"member": "Nb(110)", "r²SCAN+rVV10": -6.257, "PBEsol": -7.144, "RPBE": -5.822}], "agreement": {"margin": 0.02, "all methods": {"on_each_member's_sign": {"agree": 2, "disagree": 0}, "on_each_pair's_order": {"agree": 1, "disagree": 0}}, "PBEsol against r²SCAN+rVV10": {"on_each_member's_sign": {"agree": 2, "disagree": 0}, "on_each_pair's_order": {"agree": 1, "disagree": 0}, "mean_difference": -0.954, "mean_absolute_difference_as_percent_of_the_mean_size": 14.0, "mean_absolute_difference_in_changes_between_members_as_percent_of_their_mean_size": 11.6}, "RPBE against r²SCAN+rVV10": {"on_each_member's_sign": {"agree": 2, "disagree": 0}, "on_each_pair's_order": {"agree": 1, "disagree": 0}, "mean_difference": 0.485, "mean_absolute_difference_as_percent_of_the_mean_size": 7.1, "mean_absolute_difference_in_changes_between_members_as_percent_of_their_mean_size": 8.6}}}]}